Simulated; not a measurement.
{"formula": "Cs2NbBr5Cl", "space_group": "I4mm", "property": "magnetic ground state among collinear orders", "method": {"name": "r²SCAN+rVV10", "program": "dft", "known_error": "On insulators without a U in our tests, it told rightly whether a magnet has a net moment or is an antiferromagnet in 124 of 135, missed measured ordered moments by 0.4 μB on average, and gave an order to 9 of 22 that really have none. Its competing phases and elements may have used any of our builds. Put on one zero, their energies agreed within 0.13 meV per atom in nine of ten, but about one magnetic run in fifty ended in another state."}, "notes": ["The moments are spins alone, and a site's is that within a sphere whose radius is about 0.4 of its atom's shortest bond. That holds only a third to three quarters of a 4d or 5d ion's spin.", "Without a U, the gap in r²SCAN+rVV10 of a compound with moments on an open d shell can be several times too narrow."], "caution": "Some of these results are doubtful; see the notes after them.", "values": {"magnetic_order": "antiferromagnetic", "kind_of_order_is_decided_in_this_method": true, "net_moment_μB_per_formula_unit": 0.0, "site_moments_μB": {"Nb": [0.62, -0.62]}, "list_of_orders": [{"order": "the ground state's order (spins opposed in half of the Nb–Nb pairs at 7.46 Å)", "energy_meV_per_magnetic_atom": -4.2}, {"order": "parallel spins", "energy_meV_per_magnetic_atom": 0}, {"order": "spins opposed in all of the Nb–Nb pairs at 7.46 Å", "energy_meV_per_magnetic_atom": 0.2}, {"order": "no moments", "energy_meV_per_magnetic_atom": 370}]}, "structure": {"cell": {"a": 7.674, "c": 10.243}, "sites": [["Cs", "4b", 0, 0.5, 0], ["Nb", "2a", 0, 0, 0.2481], ["Br", "2a", 0, 0, 0.4971], ["Br", "8c", 0.2402, 0.2402, 0.2501], ["Cl", "2a", 0, 0, 0.0158]], "relaxed_in": "r²SCAN+rVV10", "starting_structure": "a calculated one from the Alexandria database"}, "ground_state": {"method": "r²SCAN+rVV10", "program": "dft", "energy_above_hull_meV_per_atom": 0}, "notes_on_the_results": {"notes": ["By their coarse meshes of k-points, the list's energies can be several meV off.", "Spins are opposed in half of the Nb–Nb pairs at 7.46 Å and in all at 7.67 Å. The spins form alternating (110) layers, 5.4 Å apart. With its spins parallel, the net moment is 1.00 μB per formula unit, which counts the spin outside the spheres too.", "This is the lowest state found from four collinear starts. The list's distances and energies, per Nb, are from rougher runs with fewer k-points, on the structure relaxed from parallel spins. With the full k-points, and relaxed only where that promised a gain, this state lies 4.2 meV per Nb below parallel spins. Relaxing this order promised next to no gain, so its structure is the one to which the parallel start relaxed. In the list, the state at +370 is a metal."]}}